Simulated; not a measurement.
{"formula": "CaMg2Ga2", "space_group": "I4/mmm", "property": "plasma frequency and Fermi velocity", "method": {"name": "r²SCAN", "program": "The DFT code and BoltzTraP2 26.3.1", "known_error": "In our tests on 28 metals, its plasma frequencies missed the measured ones by 13% in the median and were mostly too high, most of all in the magnets Fe and FeSn, at 1.7 and 2.6 times the measured."}, "notes": ["BoltzTraP2 interpolated the bands from 444 irreducible k-points. The sums over the Fermi surface are at 300 K, without spin–orbit coupling. The plasma frequency is Drude's, unscreened. All electrons are taken to have one mean free path λ, which isn't calculated. Correlations that make electrons heavier are left out."], "structure": {"cell": {"a": 4.357, "c": 11.86}, "sites": [["Ca", "2a", 0, 0, 0], ["Mg", "4d", 0, 0.5, 0.25], ["Ga", "4e", 0, 0, 0.3969]], "relaxed_in": "r²SCAN", "starting_structure": "a calculated one from the Alexandria database"}, "values": {"plasma_frequency_eV": 5.18, "rms_fermi_velocity_1e5_m_per_s": 6.88, "resistivity_times_mean_free_path_1e-16_ohm_m2": 14.0, "lowest_plasma_frequency_eV": 4.79, "highest_plasma_frequency_eV": 5.37, "resistivity_times_mean_free_path_along_best_axis_1e-16_ohm_m2": 13.2, "resistivity_times_mean_free_path_along_worst_axis_1e-16_ohm_m2": 16.1}, "ground_state": {"method": "r²SCAN", "program": "dft", "energy_above_hull_meV_per_atom": 0, "magnetic_order": "none"}, "notes_on_the_results": {"notes": ["The plasma frequency is 5.37 eV in the ab plane and 4.79 along c, with a root mean square of 5.18. On their own k-mesh, these sums have 0.49 states per eV and atom at the Fermi level.", "The resistivity times λ is 13.2 × 10⁻¹⁶ Ω m² in the ab plane and 16.1 along c, with a harmonic mean of 14.0."]}, "run_times": {"this_property": ["r²SCAN single point with band energies, 4 runs (5 atoms, 400 k-points): from 10 s (bands at 87 k-points) to 14 s (bands at 320 k-points) on 4 vCPUs (AMD EPYC), summing to 50 s.", "r²SCAN single point with band energies (5 atoms, 400 k-points, bands at 444 k-points): 8 s on 16 vCPUs (AMD EPYC).", "BoltzTraP2, band interpolation and Boltzmann transport, 3 runs (5 atoms, 6 bands): from 12 s (87 irreducible k-points) to 12 s (444 irreducible k-points) on 4 vCPUs (AMD EPYC), summing to 36 s.", "Together these used 7.9 vCPU-minutes."]}}